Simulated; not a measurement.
{"fragment": "CH2", "formula": "CH2", "face": "Co(0001)", "about": "Part of a network of reactions for the thermal atomic layer deposition of Co on itself. The slab was cut from the crystal at rev-vdW-DF2's lattice (a = 2.478, c = 4.003 Å), and is 6.0 Å thick, with its lowest 50% of atoms held. It's a magnet in rev-vdW-DF2, with up to 1.7 μB on an atom, and the learned potentials that proposed its structures take no spin. In rev-vdW-DF2's tests of this slab with Cl, CO and an adatom, a finer k-mesh than the energies' moved an energy of adsorption by up to 0.02 eV (1.2%), a wider cell (where the site was the same) by 0.01 eV (0.7%), and more held layers by 0.02 eV (0.9%), where the percentages are of those energies' mean size. r²SCAN+rVV10 makes the clean slab a stronger magnet than rev-vdW-DF2 does (1.80 μB an atom against 1.67), and can stand apart on it: counted from CH₄ and H₂, it puts a C atom 0.67 eV higher, against at most 0.13 on the pure metals without spin.", "method": "Plane-wave PAW DFT. rev-vdW-DF2 made the structures and vibrations, from starts that learned potentials proposed, and r²SCAN+rVV10, optB88-vdW and RPBE are single points on those structures. optB88-vdW is close kin to rev-vdW-DF2, so their agreement shows little, and RPBE has no dispersion, so it binds large fragments too weakly. A star marks what is adsorbed. Each fragment is alone in its cell on a clean face, where a film that grows is crowded and rough. Energies are electronic, with no zero-point energy unless they say so. The slab is Co64, with its lowest 32 atoms held, in a cell of 0.85 nm² by 22.5 Å, with a dipole correction. Its k-mesh is 2×2 shifted for structures and 3×3 shifted for energies, which are extrapolated from a Gaussian smearing of 0.2 eV. Each energy had a search for lower electronic states. rev-vdW-DF2's also tested for a magnet, and the other methods have spin only where it found one. Free molecules and solids were relaxed in rev-vdW-DF2 too, in cells and meshes of their own, and each method has one cutoff for them and the slab. Atoms count as bonded within 1.22 times the sum of their covalent radii plus 0.1 Å, and hollows of different stacking aren't told apart. Wavenumbers are with the slab held still, so by the reduced mass the stretch of a bond to one of its atoms is too low, by up to about half where that atom is much the lighter.", "search": "The learned potential PET-MAD relaxed 32 starts, which were made by docking it at random sites. It then tried 16 changes to the lowest. Another learned potential relaxed 96 more starts. DFT relaxed 3 of the proposed structures.", "known_errors": ["Against 9 binding energies of H, O and small molecules on Ru, Rh and Ir, derived from measurements, the mean absolute error was 0.33 eV (29% of the mean size) in rev-vdW-DF2, 0.49 (43%) in r²SCAN+rVV10, 0.33 (29%) in optB88-vdW and 0.29 (25%) in RPBE. In rev-vdW-DF2, all of them were too strong. RPBE's error is mostly that of NH₃ and two alkanes, which it binds too weakly or not at all. In rev-vdW-DF2, 7 differences between them of over 0.2 eV (0.61 on average) were 25% off, and 100% had the right sign. So rev-vdW-DF2 missed our pass mark (0.2 eV and 25%, with differences under 50% off and 85% right in sign). Trends between faces are barely tested. No measured case had a halogen, a precursor or a large ligand, or was on Mo or a compound.", "A random 75 early fragments were searched again, about three times as hard and from another seed. In rev-vdW-DF2 that found a state over 0.1 eV lower (3% of a mean formation energy) in 6 of them, by at most 0.8 eV. The larger ones among them had had about 50 to 65 starts on PET-MAD, where later ones have 112."], "formation_energy_eV": {"reaction": "CH4(g) → CH2* + H2(g)", "rev-vdW-DF2": 0.84, "r²SCAN+rVV10": 1.06, "optB88-vdW": 0.91, "RPBE": 1.42, "range": "0.58 eV, 55% of their mean size (0.22 eV without RPBE)", "signs": "agree"}, "in_rev-vdW-DF2": {"bonded": "C to 3 Co; H to 1 Co", "bonds_to_the_slab_Å": {"C1–Co(s)": [1.94, 1.94, 1.97], "H2–Co(s)": [1.74]}, "own_bonds_Å": {"C1–H2": 1.17, "C1–H3": 1.1}, "bader_charge_e": -0.47, "bader_charges_e": {"C1": -0.56, "H2": -0.0, "H3": 0.08}, "work_function_eV": {"clean": 5.21, "with_it": 4.91}, "d_band_centre_of_the_bonded_atoms_when_clean_eV": -1.39, "moment_of_the_cell_μB": {"clean": 106.89, "with_it": 105.54}, "largest_move_of_a_slab_atom_Å": 0.07, "wavenumbers_cm-1": "293 309 337 497 596 653 1433 2256 2966", "poses_and_their_eV_above_it_on_the_structures_mesh": [["C to 3 Co; H to 1 Co", 0.0], ["C to 3 Co; H to 1 Co", 0.03]], "structure_Å": "C1 0.00 0.00 1.35; H2 -0.96 -0.54 1.74; H3 0.49 0.27 2.30; Co(s) -1.28 -0.74 0.04; Co(s) 1.25 -0.74 0.06; Co(s) -0.02 1.45 0.06"}, "run_times": ["a search for a fragment's poses with the learned potential PET-MAD (67 atoms): 71 s on 16 vCPUs (AMD EPYC).", "relaxations with a learned potential, and not DFT (67 atoms): 7 s on one shared H100.", "rev-vdW-DF2 relaxation of a slab, 4 runs (64 to 67 atoms): 82 to 172 s each on 16 vCPUs (AMD EPYC, Intel Xeon).", "rev-vdW-DF2 single point on a slab, with a search for lower electronic states, 3 runs (64 to 67 atoms): 131 to 294 s each on 16 vCPUs (AMD EPYC, Intel Xeon).", "r²SCAN+rVV10 single point on a slab, with a search for lower electronic states, 2 runs (64 to 67 atoms): 235 to 241 s each on 16 vCPUs (AMD EPYC).", "optB88-vdW single point on a slab, with a search for lower electronic states, 2 runs (64 to 67 atoms): 146 to 277 s each on 16 vCPUs (AMD EPYC, Intel Xeon).", "RPBE single point on a slab, with a search for lower electronic states, 2 runs (64 to 67 atoms): 124 to 138 s each on 16 vCPUs (AMD EPYC).", "rev-vdW-DF2 force constants of an adsorbate by finite differences in the DFT code (67 atoms): 286 s on 16 vCPUs (AMD EPYC)."]}